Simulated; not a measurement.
{"material": "Ni₃Ge on AlSb(001)", "family": "metallic compounds on III–V and II–VI semiconductors", "design": {"semiconductor": "AlSb", "face": "(001)", "contact": "Ni3Ge"}, "name": "Ni₃Ge on AlSb(001)", "semiconductor": "AlSb", "semiconductor_face": "(001)", "contact": "Ni3Ge", "contact_structure": "Cu₃Au type", "contact_space_group": "Pm-3m", "spin": "none, so any magnetic order is left out", "terminating_element": null, "segregated_element": null, "method": "Periodic cells of alternating semiconductor and contact, each with two interfaces and its own orientation of the contact, which takes the strain. The learned potential PET-MAD chose each cell's endings and arrangement. Our DFT code then relaxed all but the semiconductor's middle in r²SCAN (PAW, 480 eV). A barrier joins r²SCAN's Fermi level to the bulk's HSE06 band edges through the electrostatic potential in that middle, with spin–orbit coupling in the valence edge. It and the interface energy are means of the cell's two interfaces. The interface energy is against the bulk semiconductor and the strained contact, whose strain energy is the learned potential's, at the chemical potentials given, which are in the middle of any range that is left free, and against the pure element for any added atoms. That with no reservoir has each cell at the potentials that favour it least, of those that the two crystals allow. A relaxation has settled once its forces are under 0.12 eV/Å and the next step promises under 0.03 eV, or once they are under 0.35 eV/Å and two steps have gained under 0.03 eV.", "check_against_measurements": {"summary": "This method failed its comparison with measurements on such contacts. Against 47 published barriers of cleanly laid contacts on III–V crystals, nearly all pure metals and two on an antimony-covered face, it was 0.30 eV off (root mean square), and 0.19 eV too low on average. The difference between two contacts on one crystal was 0.22 eV off, which is worse than the 0.17 eV of predicting none, though the difference between two semiconductors under one metal did beat that. These compounds, the ordered alloys and interface energies are unchecked. So these values are this method's, and aren't known to be a real contact's.", "properties": {}}, "notes": ["with one cell, the barrier is that of the arrangement found, and another search could give a different one", "every interface is clean and at 0 K; the search lets the outer 3 to 4 Å of each crystal mix, which for a reactive metal can take up most or all of the contact, as that may be only 11 Å thick", "the search is short and can miss the lowest arrangement, and the barriers have no image lowering or band bending", "the k-mesh is shifted to leave out the zone's centre, so states at a band's very edge aren't sampled; a negative barrier means that the Fermi level lies in the band, and its size is rough", "VASP supplied the band edges' small steps from the k-mesh to the true extrema, and the spin–orbit shift"], "electron_barrier_eV": 0.91, "hole_barrier_eV": 0.66, "hse06_band_gap_eV": 1.57, "interface_energy_J_per_m2": 0.9, "interface_energy_with_no_reservoir_J_per_m2": 1.08, "values_are": "means over the cells", "cells_without_a_result": 0, "barrier_standard_error_eV": 0.14, "barrier_standard_error_is": "from the 0.14 eV by which such a contact's cells usually scatter", "chemical_potentials_against_the_elements_eV": {"Al": -0.27, "Sb": -0.27, "Ni": -0.16, "Ge": -0.49}, "cells": [{"contact_face": "(100)", "contact_strains_percent": [-2.2, -2.2], "area_angstrom2": 95.5, "formula": "Al41Ge28Ni89Sb36", "electron_barrier_eV": 0.91, "hole_barrier_eV": 0.66, "interface_energy_J_per_m2": 0.9, "rough_electron_barriers_at_the_semiconductors_upper_and_lower_faces_from_the_field_in_its_middle_eV": [0.83, 0.99], "depth_of_the_deepest_atom_whose_bonding_differs_from_the_bulks_angstrom": 4.6, "k_mesh": [4, 4, 1], "largest_force_eV_per_angstrom": 0.034, "relaxation_settled": true, "thickest_mixed_layer_angstrom": 0.3, "contact_atoms": 117, "contact_atoms_over_3.6_angstrom_from_the_semiconductors": 64, "structure_from_the_learned_potential": {"lattice_angstrom": [[4.37, 8.74, 0.0], [-8.74, 4.37, 0.0], [-3.705, -0.115, 35.933]], "species": ["Ni", "Ni", "Ni", "Ni", "Ni", "Ni", "Ni", "Ni", "Ni", "Ni", "Ni", "Ni", "Ni", "Ni", "Ni", "Ni", "Ge", "Ge", "Ge", "Al", "Al", "Ge", "Ni", "Al", "Ni", "Al", "Ni", "Ni", "Ni", "Ni", "Ni", "Ni", "Al", "Sb", "Sb", "Sb", "Sb", "Sb", "Sb", "Al", "Al", "Al", "Al", "Al", "Sb", "Sb", "Sb", "Sb", "Sb", "Al", "Al", "Al", "Al", "Al", "Sb", "Sb", "Sb", "Sb", "Sb", "Al", "Al", "Al", "Al", "Al", "Sb", "Sb", "Sb", "Sb", "Sb", "Al", "Al", "Al", "Al", "Al", "Sb", "Sb", "Sb", "Sb", "Sb", "Al", "Al", "Al", "Al", "Al", "Sb", "Sb", "Sb", "Sb", "Sb", "Al", "Al", "Al", "Al", "Al", "Sb", "Sb", "Sb", "Sb", "Sb", "Al", "Al", "Al", "Al", "Ni", "Al", "Al", "Ni", "Ni", "Ni", "Ni", "Ni", "Ni", "Ni", "Ni", "Ni", "Ni", "Ge", "Ni", "Ni", "Ni", "Ni", "Ni", "Ge", "Ge", "Ge", "Ge", "Ge", "Ni", "Ge", "Ge", "Ni", "Ni", "Ni", "Ni", "Ni", "Ni", "Ni", "Ni", "Ni", "Ni", "Ni", "Ni", "Ni", "Ni", "Ni", "Ni", "Ge", "Ni", "Ge", "Ni", "Ge", "Ni", "Ge", "Ni", "Ge", "Ni", "Ge", "Ni", "Ge", "Ni", "Ge", "Ni", "Ni", "Ni", "Ni", "Ni", "Ni", "Ni", "Ni", "Ni", "Ni", "Ni", "Ni", "Ni", "Ni", "Ni", "Ni", "Ni", "Ge", "Ni", "Ge", "Ni", "Ge", "Ni", "Ge", "Ni", "Ge", "Ni", "Ge", "Ni", "Ge", "Ni", "Ge", "Ni"], "cartesian_positions_angstrom": [[-6.853, 4.41, -14.489], [-1.323, 9.819, -14.453], [0.87, 8.751, -14.448], [-4.646, 3.33, -14.451], [-2.488, 2.205, -14.442], [-1.431, 4.396, -14.43], [0.766, 3.293, -14.409], [-0.298, 1.09, -14.429], [-0.266, 6.552, -14.408], [-3.529, 10.878, -14.418], [1.92, 5.46, -14.39], [3.036, 7.607, -14.402], [-5.812, 6.604, -14.382], [-2.443, 7.656, -14.362], [-3.614, 5.531, -14.371], [-4.633, 8.738, -14.353], [-1.897, 11.479, -12.841], [-0.676, 8.215, -12.737], [0.211, 4.876, -12.722], [2.503, 9.22, -12.7], [-3.085, 3.932, -12.685], [-4.182, 7.124, -12.658], [-3.999, 12.538, -12.672], [-5.123, 10.366, -12.629], [-0.923, 2.723, -12.637], [-7.498, 6.078, -12.616], [0.26, 10.446, -12.572], [-5.384, 4.983, -12.559], [1.374, 7.073, -12.552], [-6.356, 8.268, -12.471], [-1.9, 6.047, -12.486], [-2.811, 9.203, -12.399], [-1.052, 10.627, -10.54], [-2.466, 2.15, -10.532], [-6.394, 4.415, -10.166], [2.142, 7.619, -10.118], [-2.165, 5.114, -10.072], [2.264, 4.597, -10.026], [-2.353, 8.374, -9.942], [-4.38, 12.996, -8.714], [0.041, 8.632, -8.567], [0.011, 4.439, -8.557], [-4.308, 4.508, -8.479], [-4.426, 8.777, -8.34], [-4.346, 2.182, -7.026], [-4.391, 6.59, -6.861], [-4.341, 10.996, -6.923], [-0.032, 2.144, -7.111], [-0.004, 6.534, -6.901], [2.185, 6.555, -5.408], [-2.185, 2.185, -5.408], [-2.185, 6.555, -5.408], [-2.185, 10.925, -5.408], [-6.555, 6.555, -5.408], [2.185, 8.74, -3.863], [-2.185, 4.37, -3.863], [-2.185, 8.74, -3.863], [-6.555, 4.37, -3.863], [2.185, 4.37, -3.863], [-4.37, 8.74, -2.318], [0.0, 0.0, -2.318], [0.0, 4.37, -2.318], [0.0, 8.74, -2.318], [-4.37, 4.37, -2.318], [-4.37, 10.925, -0.772], [0.0, 2.185, -0.772], [0.0, 6.555, -0.772], [-4.37, 2.185, -0.772], [-4.37, 6.555, -0.772], [-2.185, 6.555, 0.772], [-2.185, 10.925, 0.772], [-6.555, 6.555, 0.772], [2.185, 6.555, 0.772], [-2.185, 2.185, 0.772], [-2.185, 8.74, 2.318], [-6.555, 4.37, 2.318], [2.185, 4.37, 2.318], [2.185, 8.74, 2.318], [-2.185, 4.37, 2.318], [0.0, 4.37, 3.863], [0.0, 8.74, 3.863], [-4.37, 4.37, 3.863], [-4.37, 8.74, 3.863], [-4.37, 13.11, 3.863], [0.0, 6.555, 5.408], [-4.37, 2.185, 5.408], [-4.37, 6.555, 5.408], [-4.37, 10.925, 5.408], [0.0, 2.185, 5.408], [-6.563, 6.52, 6.942], [2.194, 6.489, 6.942], [-2.191, 2.169, 6.937], [-2.205, 6.586, 6.972], [-2.167, 10.948, 6.993], [2.299, 8.689, 8.395], [-2.802, 4.321, 8.516], [-6.382, 4.399, 8.561], [2.058, 4.341, 8.59], [-2.135, 8.757, 8.62], [-0.377, 5.859, 9.133], [-4.347, 9.545, 10.164], [-4.148, 12.258, 10.304], [0.168, 9.588, 10.327], [-4.583, 4.579, 10.385], [-3.58, 6.803, 10.442], [-0.542, 2.005, 10.484], [0.525, 4.137, 10.628], [-1.062, 7.578, 10.664], [1.355, 6.561, 10.67], [-5.77, 7.67, 10.697], [-2.805, 2.789, 10.701], [-7.071, 5.409, 10.743], [-1.912, 5.123, 10.749], [2.414, 8.851, 10.801], [-3.539, 10.503, 12.314], [-4.671, 2.507, 12.311], [-0.205, 5.869, 12.387], [-5.411, 5.95, 12.446], [0.734, 8.137, 12.455], [-0.114, 0.43, 12.453], [2.06, 4.901, 12.462], [-1.127, 3.608, 12.481], [-6.635, 3.814, 12.479], [2.981, 7.096, 12.487], [1.11, 2.642, 12.5], [-1.458, 9.147, 12.5], [-3.412, 4.635, 12.53], [-2.423, 6.904, 12.574], [-4.482, 8.205, 12.608], [-2.38, 1.527, 12.642], [-5.087, 9.813, 14.274], [-2.922, 8.656, 14.305], [-3.965, 6.429, 14.36], [-1.78, 5.308, 14.308], [-0.752, 7.527, 14.309], [1.425, 6.469, 14.273], [0.416, 4.26, 14.285], [-6.119, 7.573, 14.285], [-7.218, 5.379, 14.267], [-5.055, 4.25, 14.264], [-1.85, 10.844, 14.225], [0.304, 9.725, 14.282], [-2.885, 3.136, 14.296], [-0.665, 2.061, 14.308], [2.536, 8.64, 14.284], [-3.995, 11.964, 14.296], [-4.531, 8.1, 16.119], [-3.442, 10.291, 16.093], [-3.432, 4.799, 16.118], [-2.345, 6.993, 16.118], [-0.164, 5.894, 16.101], [0.916, 8.094, 16.093], [0.945, 2.635, 16.105], [2.032, 4.824, 16.089], [-6.719, 3.725, 16.091], [-5.627, 5.899, 16.101], [-1.272, 9.187, 16.106], [-4.553, 2.626, 16.088], [-2.357, 1.529, 16.111], [-1.244, 3.702, 16.104], [3.105, 7.013, 16.102], [-0.16, 0.452, 16.1], [-5.077, 9.733, 17.899], [-2.891, 8.636, 17.908], [-3.986, 6.447, 17.911], [-1.798, 5.35, 17.907], [-0.709, 7.535, 17.902], [1.477, 6.446, 17.897], [0.387, 4.265, 17.908], [-6.168, 7.547, 17.898], [-7.266, 5.368, 17.902], [-5.086, 4.271, 17.907], [-1.807, 10.828, 17.903], [0.374, 9.728, 17.902], [-2.9, 3.172, 17.902], [-0.713, 2.088, 17.907], [2.564, 8.642, 17.901], [-3.989, 11.926, 17.901], [-4.52, 8.078, 19.688], [-3.439, 10.28, 19.691], [-3.447, 4.813, 19.699], [-2.332, 6.979, 19.714], [-0.152, 5.884, 19.712], [0.921, 8.065, 19.693], [0.922, 2.64, 19.713], [2.032, 4.789, 19.718], [-6.728, 3.736, 19.698], [-5.645, 5.923, 19.723], [-1.244, 9.177, 19.701], [-4.541, 2.633, 19.704], [-2.365, 1.541, 19.696], [-1.26, 3.723, 19.725], [3.117, 7.001, 19.68], [-0.161, 0.48, 19.703]]}, "structure_relaxed_in_r2scan": {"lattice_angstrom": [[4.37, 8.74, 0.0], [-8.74, 4.37, 0.0], [-3.703, -0.124, 35.953]], "species": ["Ni", "Ni", "Ni", "Ni", "Ni", "Ni", "Ni", "Ni", "Ni", "Ni", "Ni", "Ni", "Ni", "Ni", "Ni", "Ni", "Ge", "Ge", "Ge", "Al", "Al", "Ge", "Ni", "Al", "Ni", "Al", "Ni", "Ni", "Ni", "Ni", "Ni", "Ni", "Al", "Sb", "Sb", "Sb", "Sb", "Sb", "Sb", "Al", "Al", "Al", "Al", "Al", "Sb", "Sb", "Sb", "Sb", "Sb", "Al", "Al", "Al", "Al", "Al", "Sb", "Sb", "Sb", "Sb", "Sb", "Al", "Al", "Al", "Al", "Al", "Sb", "Sb", "Sb", "Sb", "Sb", "Al", "Al", "Al", "Al", "Al", "Sb", "Sb", "Sb", "Sb", "Sb", "Al", "Al", "Al", "Al", "Al", "Sb", "Sb", "Sb", "Sb", "Sb", "Al", "Al", "Al", "Al", "Al", "Sb", "Sb", "Sb", "Sb", "Sb", "Al", "Al", "Al", "Al", "Ni", "Al", "Al", "Ni", "Ni", "Ni", "Ni", "Ni", "Ni", "Ni", "Ni", "Ni", "Ni", "Ge", "Ni", "Ni", "Ni", "Ni", "Ni", "Ge", "Ge", "Ge", "Ge", "Ge", "Ni", "Ge", "Ge", "Ni", "Ni", "Ni", "Ni", "Ni", "Ni", "Ni", "Ni", "Ni", "Ni", "Ni", "Ni", "Ni", "Ni", "Ni", "Ni", "Ge", "Ni", "Ge", "Ni", "Ge", "Ni", "Ge", "Ni", "Ge", "Ni", "Ge", "Ni", "Ge", "Ni", "Ge", "Ni", "Ni", "Ni", "Ni", "Ni", "Ni", "Ni", "Ni", "Ni", "Ni", "Ni", "Ni", "Ni", "Ni", "Ni", "Ni", "Ni", "Ge", "Ni", "Ge", "Ni", "Ge", "Ni", "Ge", "Ni", "Ge", "Ni", "Ge", "Ni", "Ge", "Ni", "Ge", "Ni"], "cartesian_positions_angstrom": [[-6.843, 4.427, -14.513], [-1.322, 9.811, -14.46], [0.867, 8.746, -14.458], [-4.641, 3.331, -14.465], [-2.488, 2.209, -14.456], [-1.437, 4.406, -14.446], [0.766, 3.308, -14.403], [-0.284, 1.106, -14.447], [-0.263, 6.552, -14.411], [-3.533, 10.872, -14.436], [1.929, 5.467, -14.384], [3.031, 7.618, -14.421], [-5.82, 6.612, -14.387], [-2.442, 7.652, -14.356], [-3.616, 5.525, -14.378], [-4.629, 8.741, -14.348], [-1.9, 11.5, -12.872], [-0.707, 8.202, -12.723], [0.233, 4.896, -12.71], [2.524, 9.248, -12.718], [-3.096, 3.909, -12.697], [-4.17, 7.114, -12.656], [-4.005, 12.535, -12.715], [-5.141, 10.38, -12.633], [-0.917, 2.749, -12.647], [-7.501, 6.072, -12.628], [0.271, 10.42, -12.62], [-5.366, 4.988, -12.566], [1.375, 7.122, -12.566], [-6.336, 8.247, -12.464], [-1.905, 6.005, -12.508], [-2.846, 9.249, -12.42], [-1.027, 10.653, -10.592], [-2.484, 2.151, -10.535], [-6.37, 4.409, -10.16], [2.114, 7.571, -10.117], [-2.17, 5.14, -10.072], [2.267, 4.589, -10.012], [-2.339, 8.412, -9.933], [-4.382, 12.97, -8.748], [0.057, 8.625, -8.556], [-0.003, 4.425, -8.552], [-4.289, 4.503, -8.468], [-4.412, 8.786, -8.322], [-4.336, 2.18, -7.012], [-4.386, 6.588, -6.853], [-4.349, 11.003, -6.913], [-0.037, 2.12, -7.109], [-0.009, 6.53, -6.889], [2.185, 6.555, -5.408], [-2.185, 2.185, -5.408], [-2.185, 6.555, -5.408], [-2.185, 10.925, -5.408], [-6.555, 6.555, -5.408], [2.185, 8.74, -3.863], [-2.185, 4.37, -3.863], [-2.185, 8.74, -3.863], [-6.555, 4.37, -3.863], [2.185, 4.37, -3.863], [-4.37, 8.74, -2.318], [0.0, 0.0, -2.318], [0.0, 4.37, -2.318], [0.0, 8.74, -2.318], [-4.37, 4.37, -2.318], [-4.37, 10.925, -0.772], [0.0, 2.185, -0.772], [0.0, 6.555, -0.772], [-4.37, 2.185, -0.772], [-4.37, 6.555, -0.772], [-2.185, 6.555, 0.772], [-2.185, 10.925, 0.772], [-6.555, 6.555, 0.772], [2.185, 6.555, 0.772], [-2.185, 2.185, 0.772], [-2.185, 8.74, 2.318], [-6.555, 4.37, 2.318], [2.185, 4.37, 2.318], [2.185, 8.74, 2.318], [-2.185, 4.37, 2.318], [0.0, 4.37, 3.863], [0.0, 8.74, 3.863], [-4.37, 4.37, 3.863], [-4.37, 8.74, 3.863], [-4.37, 13.11, 3.863], [0.0, 6.555, 5.408], [-4.37, 2.185, 5.408], [-4.37, 6.555, 5.408], [-4.37, 10.925, 5.408], [0.0, 2.185, 5.408], [-6.564, 6.529, 6.953], [2.193, 6.501, 6.962], [-2.187, 2.205, 6.946], [-2.219, 6.598, 6.968], [-2.162, 10.943, 6.995], [2.365, 8.723, 8.346], [-2.85, 4.359, 8.492], [-6.365, 4.396, 8.552], [2.086, 4.345, 8.599], [-2.132, 8.768, 8.63], [-0.373, 5.88, 9.162], [-4.352, 9.576, 10.14], [-4.179, 12.265, 10.262], [0.177, 9.607, 10.315], [-4.567, 4.598, 10.366], [-3.588, 6.808, 10.459], [-0.533, 1.98, 10.473], [0.499, 4.128, 10.595], [-1.057, 7.588, 10.663], [1.358, 6.532, 10.701], [-5.782, 7.683, 10.698], [-2.784, 2.791, 10.702], [-7.068, 5.382, 10.74], [-1.942, 5.127, 10.746], [2.394, 8.847, 10.773], [-3.529, 10.485, 12.334], [-4.655, 2.503, 12.337], [-0.227, 5.87, 12.38], [-5.404, 5.946, 12.444], [0.738, 8.129, 12.47], [-0.108, 0.391, 12.453], [2.012, 4.869, 12.489], [-1.108, 3.606, 12.485], [-6.614, 3.801, 12.464], [2.973, 7.074, 12.467], [1.118, 2.62, 12.491], [-1.449, 9.144, 12.504], [-3.407, 4.625, 12.532], [-2.422, 6.91, 12.578], [-4.496, 8.216, 12.595], [-2.367, 1.516, 12.626], [-5.102, 9.809, 14.274], [-2.934, 8.652, 14.296], [-3.957, 6.418, 14.365], [-1.764, 5.307, 14.31], [-0.751, 7.53, 14.326], [1.41, 6.453, 14.286], [0.415, 4.239, 14.304], [-6.118, 7.558, 14.292], [-7.214, 5.361, 14.262], [-5.044, 4.244, 14.265], [-1.839, 10.835, 14.243], [0.329, 9.723, 14.296], [-2.866, 3.13, 14.29], [-0.657, 2.039, 14.302], [2.543, 8.622, 14.271], [-3.987, 11.946, 14.31], [-4.534, 8.091, 16.124], [-3.437, 10.27, 16.101], [-3.422, 4.8, 16.116], [-2.346, 6.998, 16.125], [-0.161, 5.885, 16.108], [0.93, 8.094, 16.103], [0.946, 2.63, 16.105], [2.037, 4.814, 16.101], [-6.719, 3.715, 16.098], [-5.627, 5.887, 16.101], [-1.265, 9.182, 16.104], [-4.545, 2.632, 16.094], [-2.35, 1.523, 16.116], [-1.247, 3.691, 16.113], [3.104, 7.005, 16.101], [-0.161, 0.445, 16.104], [-5.075, 9.727, 17.908], [-2.883, 8.631, 17.924], [-3.989, 6.44, 17.918], [-1.798, 5.346, 17.914], [-0.706, 7.531, 17.907], [1.484, 6.438, 17.908], [0.39, 4.26, 17.923], [-6.171, 7.539, 17.91], [-7.259, 5.364, 17.907], [-5.082, 4.268, 17.919], [-1.801, 10.82, 17.91], [0.377, 9.722, 17.906], [-2.897, 3.17, 17.911], [-0.706, 2.084, 17.918], [2.572, 8.634, 17.914], [-3.986, 11.919, 17.902], [-4.513, 8.073, 19.698], [-3.443, 10.276, 19.7], [-3.446, 4.805, 19.72], [-2.337, 6.968, 19.724], [-0.152, 5.885, 19.721], [0.924, 8.056, 19.699], [0.918, 2.635, 19.737], [2.037, 4.777, 19.737], [-6.722, 3.727, 19.702], [-5.643, 5.927, 19.741], [-1.236, 9.174, 19.722], [-4.531, 2.63, 19.714], [-2.365, 1.539, 19.699], [-1.26, 3.725, 19.746], [3.119, 6.999, 19.7], [-0.148, 0.478, 19.708]]}}], "notes_on_the_results": {"notes": ["the search could add or remove atoms at the chemical potentials given, as if from a reservoir, and the interface energy includes what that gained; had the two crystals been their only source, with pure elements left over, the same cells would give 1.08 J/m², or less if those elements reacted in turn"]}, "run_times": ["structure search with the learned potential PET-MAD (194 atoms): 977 s on 16 vCPUs (Intel Xeon).", "r²SCAN relaxation in our DFT code (194 atoms): 341 s on 16 vCPUs (AMD EPYC).", "r²SCAN single point in our DFT code (194 atoms): 1,060 s on 60 vCPUs (AMD EPYC)."]}